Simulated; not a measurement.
{"material": "amorphous SiO₂/largely crystalline HfO₂ with an oxide layer of 75% Y and 25% P", "family": "dipole layers between amorphous silica and largely crystalline hafnia", "design": {"dopant": "P", "codopant": "Y", "share": 75}, "added_cations_1e14_per_cm2": {"P": 1.81, "Y": 5.44}, "method": "Learned potentials made this structure. NEP89 quenched the two films, and PET-MAD relaxed them, and then, with every mass set to 25 u, melted the middle of the stack at 5000 K, held it at 3200 K for 4.5 ps, cooled it to 1400 K in 9 ps and then to 100 K, and relaxed it. r²SCAN at 500 eV (PAW, Γ point, dipole correction) then relaxed it for up to 12 steps, towards 0.12 eV/Å. Atoms tagged 0 stayed where the potentials put them, and those tagged 2 moved as one body. The undoped stacks' and crystalline oxides' values were calculated beforehand in the DFT code, with the same PAW files. A threshold shift is the vacuum step of a blank, which is the same stack with a layer of HfO₂, less this stack's. In trials with P alone, no chain of bonds joined the silica to the hafnia in 3 of 16 cells. The shift of such a cell is that of two separate faces with the oxide between them, and not of a bonded gate stack.", "check_against_measurements": "This method missed its check: for six elements, differences between mean shifts were 0.32 V off, where 0.25 was allowed and predicting no change gives 0.44. That supports a large change's direction, and not its size. The other quantities are unchecked. No measured shift was compared for P. Measured with Y alone, in other stacks: −0.14 V for 0.1 nm of its oxide, and −0.22 V for 0.7 nm (Zheng et al., IEEE Transactions on Electron Devices, 2022).", "limits": "There is no silicon channel, gate metal or fixed charge, and the layer was put at the interface by hand. The potentials have no explicit long-range electrostatics. PET-MAD's energies favour large dipoles more than r²SCAN's do, so it probably exaggerates differences between layers. The slab's free faces can set its gap. The melt's height is fixed by an assumed volume for each oxide, which the added thickness mostly repeats.", "note": "This is one small glass. Its step scatters from glass to glass by 0.6 to 1.2 V, depending on the layer, so only the mean of many is a prediction. A state's shares are as the DFT code divides it among the atoms, and another division would give other shares.", "zero_of_the_shifts": "The blank only adds HfO₂ to HfO₂, which should shift nothing, yet its vacuum step lies 0.26 ± 0.05 V from that of the stack with no layer, for an unknown cause. So the zero of these shifts is unsure by about that much, and those from the blank were mostly more negative than the measured ones.", "threshold_shift_of_all_cells_V": {"mean": -0.339, "standard_error": 0.076, "cells": 128, "mean_from_the_stack_with_no_layer": -0.074}, "r2SCAN": {"vacuum_step_hafnia_less_silica_eV": -1.213, "slab_gap_eV": 4.213, "highest_filled_state_shares": {"O": 0.95, "Si": 0.04, "Hf": 0.0, "Y": 0.01, "P": 0.0}, "lowest_empty_state_shares": {"O": 0.38, "Si": 0.0, "Hf": 0.61, "Y": 0.01, "P": 0.0}, "threshold_shift_V": 0.445, "largest_force_left_eV_per_angstrom": 0.097, "dopants": {"P": {"effective_coordination_number": 3.88, "oxygen_bond_angstrom": 1.543, "share_of_its_oxygens_on_Si": 0.0, "share_of_its_oxygens_on_Hf": 0.38}, "Y": {"effective_coordination_number": 5.27, "oxygen_bond_angstrom": 2.272, "share_of_its_oxygens_on_Si": 0.41, "share_of_its_oxygens_on_Hf": 0.44}}, "Si_O_Si_bridges": 42, "oxygens_on_one_Si": 12, "O_O_bonds": 0}, "structure_from_the_learned_potentials": {"cell_angstrom": [10.5, 10.5, 30.0], "elements": "O Si Si O O Si Si O O Si O O O O O O Si Si O O O O O Si O O O O O Si O O Si Si Si O O O O O Si O Si O O Si O Si O O O O O O Si Si Si O Si O Si O O O O O Si Si Si O O O O O Hf O O O O O Hf O Hf O Hf O O O O Hf O O O O O Hf O Hf Hf O Hf O O Hf Hf O O O O Hf O O Hf O O Hf Hf O Hf Hf O Hf Hf O O O Hf O O O O Hf O Hf O O Hf Hf O O O O O O O O Y O O Y O Y O O Y Y O P O O P O O O O Y", "tags": "1000100101101101111100110000111110100111001011001001100111001011001001112222122121212212112222211222212112121122122112121111112121122112221111111111111111111111111111", "positions_angstrom": [[0.61, 4.97, 9.373], [0.858, 0.258, 6.752], [0.683, 7.931, 6.405], [0.767, 7.976, 8.035], [0.937, 10.41, 18.705], [5.648, 7.048, 6.659], [1.409, 3.101, 6.818], [2.309, 6.718, 10.639], [6.904, 7.275, 5.607], [1.439, 3.554, 12.586], [6.857, 0.909, 15.96], [8.52, 2.298, 8.28], [5.62, 3.155, 11.892], [5.316, 0.511, 11.624], [2.857, 6.079, 8.124], [0.942, 0.102, 12.755], [1.205, 6.537, 11.815], [6.312, 1.766, 11.852], [9.776, 9.052, 9.79], [1.818, 9.323, 10.473], [10.346, 3.455, 6.559], [1.143, 9.414, 5.871], [2.802, 3.019, 13.227], [6.098, 0.92, 14.558], [4.306, 6.373, 6.003], [8.108, 4.556, 7.058], [7.948, 8.412, 7.692], [8.141, 2.042, 5.807], [7.097, 1.441, 13.304], [8.018, 2.919, 9.719], [10.162, 6.332, 11.285], [4.878, 6.544, 10.05], [5.85, 6.999, 11.35], [8.178, 8.204, 6.071], [4.901, 9.749, 12.548], [1.36, 10.481, 8.275], [1.685, 6.778, 5.877], [1.282, 3.015, 11.043], [6.936, 9.491, 9.689], [1.324, 7.923, 12.663], [8.206, 0.493, 6.36], [6.148, 6.028, 7.807], [10.438, 4.375, 19.71], [6.993, 0.261, 7.455], [8.433, 9.677, 11.896], [1.784, 9.397, 12.109], [1.627, 2.932, 8.405], [8.802, 3.104, 6.884], [5.154, 8.393, 11.816], [5.395, 8.51, 7.388], [6.852, 3.969, 9.31], [9.118, 3.826, 10.533], [5.645, 5.95, 12.517], [9.749, 0.4, 6.875], [2.838, 5.842, 6.53], [1.711, 3.814, 9.713], [8.232, 8.845, 10.55], [7.412, 7.401, 10.934], [6.639, 9.308, 8.124], [1.596, 1.596, 6.184], [9.711, 5.309, 10.104], [2.412, 4.269, 6.245], [5.555, 9.932, 14.046], [7.61, 1.764, 10.793], [9.667, 7.594, 5.881], [8.064, 9.692, 5.366], [3.406, 5.988, 9.678], [0.899, 9.18, 9.126], [7.376, 5.182, 8.376], [8.605, 5.948, 9.122], [1.513, 5.196, 12.673], [3.199, 4.4, 9.987], [4.501, 6.521, 22.823], [4.171, 8.27, 24.634], [3.022, 10.021, 24.208], [6.979, 4.771, 24.588], [3.619, 0.401, 17.433], [9.424, 8.274, 24.631], [7.022, 10.024, 22.628], [6.27, 0.2, 18.55], [0.358, 1.271, 23.101], [0.22, 8.111, 20.983], [5.615, 4.77, 23.109], [9.458, 5.198, 15.632], [3.025, 3.02, 24.205], [1.727, 4.776, 24.584], [7.167, 4.477, 14.647], [7.028, 6.515, 22.626], [3.476, 5.967, 19.885], [9.566, 10.423, 19.666], [4.498, 3.021, 22.815], [4.497, 10.024, 22.823], [9.749, 6.524, 22.818], [1.726, 1.271, 24.574], [9.423, 4.776, 24.634], [2.116, 10.403, 20.504], [4.198, 10.23, 19.919], [8.278, 6.521, 24.211], [5.613, 1.273, 23.113], [9.421, 1.267, 24.629], [8.276, 3.022, 24.216], [8.376, 1.531, 19.717], [1.773, 3.025, 22.622], [1.548, 1.744, 17.828], [1.775, 6.611, 20.503], [7.028, 3.022, 22.63], [0.338, 0.842, 20.978], [9.749, 3.025, 22.826], [0.758, 4.8, 21.056], [7.709, 1.621, 17.647], [9.742, 10.021, 22.813], [6.982, 8.271, 24.58], [9.02, 7.14, 20.133], [1.773, 10.018, 22.621], [1.777, 6.52, 22.621], [7.147, 3.194, 20.486], [10.069, 10.263, 16.167], [4.167, 1.276, 24.634], [5.379, 6.568, 19.893], [3.025, 6.52, 24.209], [2.452, 8.456, 19.785], [4.558, 1.509, 18.826], [3.442, 8.924, 18.041], [1.755, 3.031, 15.945], [5.924, 4.754, 20.842], [1.42, 0.501, 16.0], [0.364, 4.775, 23.107], [2.073, 8.164, 16.932], [1.73, 8.273, 24.578], [7.301, 6.736, 19.252], [8.162, 9.111, 20.34], [8.276, 10.02, 24.21], [6.979, 1.275, 24.589], [6.265, 10.025, 20.454], [5.836, 1.468, 20.948], [4.169, 4.767, 24.628], [0.362, 8.275, 23.103], [5.611, 8.272, 23.109], [3.339, 3.148, 17.708], [4.795, 1.86, 14.554], [6.253, 2.79, 18.678], [8.646, 10.222, 17.734], [2.672, 1.653, 19.652], [9.397, 0.872, 14.715], [5.115, 7.824, 18.19], [9.491, 8.375, 15.93], [0.373, 6.874, 16.884], [9.505, 7.94, 18.454], [3.89, 4.471, 15.577], [5.09, 4.224, 13.654], [5.549, 8.2, 21.01], [2.692, 1.175, 14.332], [1.975, 5.256, 17.018], [0.137, 2.912, 13.32], [10.026, 3.002, 15.416], [9.386, 0.919, 12.578], [9.929, 1.69, 17.196], [7.924, 4.896, 15.894], [8.843, 4.367, 20.097], [8.072, 3.552, 16.737], [2.819, 4.095, 16.555], [3.26, 9.849, 12.787], [0.192, 5.945, 19.103], [0.568, 3.257, 18.8], [7.336, 6.09, 16.61], [7.566, 8.139, 17.399]]}, "structure_after_r2SCAN": {"cell_angstrom": [10.5, 10.5, 30.0], "elements": "O Si Si O O Si Si O O Si O O O O O O Si Si O O O O O Si O O O O O Si O O Si Si Si O O O O O Si O Si O O Si O Si O O O O O O Si Si Si O Si O Si O O O O O Si Si Si O O O O O Hf O O O O O Hf O Hf O Hf O O O O Hf O O O O O Hf O Hf Hf O Hf O O Hf Hf O O O O Hf O O Hf O O Hf Hf O Hf Hf O Hf Hf O O O Hf O O O O Hf O Hf O O Hf Hf O O O O O O O O Y O O Y O Y O O Y Y O P O O P O O O O Y", "tags": "1000100101101101111100110000111110100111001011001001100111001011001001112222122121212212112222211222212112121122122112121111112121122112221111111111111111111111111111", "positions_angstrom": [[0.596, 4.976, 9.349], [0.858, 0.258, 6.752], [0.683, 7.931, 6.405], [0.767, 7.976, 8.035], [0.882, 10.281, 18.681], [5.648, 7.048, 6.659], [1.409, 3.101, 6.818], [2.313, 6.712, 10.637], [6.904, 7.275, 5.607], [1.436, 3.578, 12.582], [6.828, 0.823, 15.887], [8.52, 2.298, 8.28], [5.542, 3.1, 11.818], [5.314, 0.451, 11.544], [2.857, 6.079, 8.124], [0.928, 0.124, 12.689], [1.2, 6.55, 11.803], [6.271, 1.73, 11.794], [9.783, 9.049, 9.802], [1.84, 9.311, 10.451], [10.346, 3.455, 6.559], [1.143, 9.414, 5.871], [2.805, 3.028, 13.189], [6.06, 0.86, 14.49], [4.306, 6.373, 6.003], [8.108, 4.556, 7.058], [7.948, 8.412, 7.692], [8.141, 2.042, 5.807], [7.042, 1.43, 13.249], [8.017, 2.924, 9.714], [10.163, 6.334, 11.27], [4.886, 6.512, 10.03], [5.842, 6.966, 11.34], [8.178, 8.204, 6.071], [4.882, 9.711, 12.49], [1.36, 10.481, 8.275], [1.685, 6.778, 5.877], [1.245, 3.049, 11.04], [6.946, 9.49, 9.687], [1.313, 7.941, 12.641], [8.206, 0.493, 6.36], [6.148, 6.028, 7.807], [10.348, 4.268, 19.603], [6.993, 0.261, 7.455], [8.439, 9.684, 11.897], [1.78, 9.408, 12.079], [1.627, 2.932, 8.405], [8.802, 3.104, 6.884], [5.087, 8.336, 11.779], [5.395, 8.51, 7.388], [6.852, 3.969, 9.31], [9.115, 3.826, 10.534], [5.636, 5.904, 12.495], [9.749, 0.4, 6.875], [2.838, 5.842, 6.53], [1.696, 3.824, 9.704], [8.232, 8.842, 10.558], [7.401, 7.405, 10.943], [6.639, 9.308, 8.124], [1.596, 1.596, 6.184], [9.706, 5.31, 10.097], [2.412, 4.269, 6.245], [5.594, 9.86, 13.956], [7.597, 1.758, 10.767], [9.667, 7.594, 5.881], [8.064, 9.692, 5.366], [3.408, 5.979, 9.674], [0.899, 9.18, 9.126], [7.376, 5.182, 8.376], [8.595, 5.952, 9.125], [1.505, 5.22, 12.684], [3.186, 4.395, 9.984], [4.352, 6.427, 22.732], [4.022, 8.176, 24.543], [2.874, 9.927, 24.117], [6.831, 4.677, 24.496], [3.444, 0.371, 17.407], [9.275, 8.18, 24.54], [6.874, 9.93, 22.537], [6.146, 0.132, 18.448], [0.21, 1.177, 23.01], [0.054, 8.029, 20.875], [5.467, 4.676, 23.018], [9.323, 5.114, 15.542], [2.877, 2.926, 24.114], [1.579, 4.682, 24.493], [7.025, 4.341, 14.627], [6.88, 6.421, 22.535], [3.353, 5.868, 19.791], [9.472, 10.266, 19.606], [4.35, 2.927, 22.724], [4.348, 9.93, 22.732], [9.601, 6.43, 22.727], [1.578, 1.177, 24.483], [9.274, 4.682, 24.543], [2.02, 10.329, 20.466], [4.093, 10.132, 19.822], [8.13, 6.427, 24.12], [5.465, 1.179, 23.021], [9.272, 1.173, 24.538], [8.128, 2.928, 24.125], [8.252, 1.376, 19.68], [1.624, 2.931, 22.53], [1.492, 1.582, 17.769], [1.662, 6.518, 20.409], [6.88, 2.928, 22.538], [0.21, 0.739, 20.902], [9.6, 2.931, 22.734], [0.615, 4.711, 20.973], [7.617, 1.518, 17.606], [9.594, 9.927, 22.722], [6.833, 8.177, 24.488], [8.915, 6.98, 20.027], [1.624, 9.924, 22.53], [1.629, 6.427, 22.53], [7.041, 3.101, 20.413], [9.931, 10.2, 16.04], [4.019, 1.182, 24.542], [5.264, 6.474, 19.825], [2.876, 6.426, 24.118], [2.37, 8.365, 19.798], [4.455, 1.457, 18.802], [3.332, 8.854, 18.032], [1.78, 2.794, 15.866], [5.805, 4.651, 20.77], [1.311, 0.3, 15.912], [0.215, 4.681, 23.016], [1.986, 7.997, 16.976], [1.581, 8.179, 24.487], [7.176, 6.623, 19.18], [8.021, 8.975, 20.224], [8.128, 9.926, 24.119], [6.831, 1.181, 24.498], [6.161, 9.93, 20.353], [5.689, 1.384, 20.847], [4.021, 4.673, 24.537], [0.214, 8.181, 23.012], [5.463, 8.178, 23.018], [3.236, 3.11, 17.706], [4.722, 1.745, 14.494], [6.174, 2.719, 18.61], [8.569, 10.117, 17.676], [2.576, 1.582, 19.64], [9.334, 0.906, 14.624], [5.01, 7.764, 18.144], [9.376, 8.3, 15.834], [0.244, 6.782, 16.777], [9.382, 7.794, 18.354], [3.848, 4.368, 15.566], [4.994, 4.159, 13.586], [5.423, 8.112, 20.923], [2.585, 1.146, 14.287], [1.75, 5.064, 16.789], [0.159, 2.922, 13.339], [10.006, 2.971, 15.43], [9.363, 0.964, 12.513], [9.871, 1.566, 17.13], [7.806, 4.781, 15.844], [8.742, 4.282, 19.979], [8.017, 3.452, 16.7], [2.738, 3.961, 16.483], [3.248, 9.842, 12.758], [0.124, 5.827, 18.99], [0.481, 3.143, 18.709], [7.216, 5.974, 16.562], [7.446, 8.032, 17.337]]}, "run_times": ["melt and quench of 2 cells with the learned potential PET-MAD, 64 runs (166 atoms): 2,109 to 5,119 s each on 4 vCPUs (AMD EPYC, Intel Xeon).", "r²SCAN relaxation, 128 runs (166 atoms): 110 to 1,414 s each on 16 vCPUs (AMD EPYC, Intel Xeon).", "HSE06 single point, 4 runs (166 atoms): 738 to 1,141 s each on 16 vCPUs (Intel Xeon)."]}